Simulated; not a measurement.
{"title": "On δ-ZnCl₂(100), one Zn atom takes 2 NMe₃", "sort": "ligand addition", "process": "A model of a step in thermal atomic layer etching. Materials and reagents are varied systematically, so this pair needn't be a known or workable etch.", "surface": "δ-ZnCl₂(100). The reacting atom is one of the top Zn atoms, chosen for its low coordination. It starts with 4 Cl as neighbours, of which no Cl is terminal.", "notation": "Each energy is that of its equation's right side less the left, so it's negative where energy is released. What isn't in square brackets is a gas. NMe₃ is trimethylamine.", "series": [{"series": "On chlorides, heavier halides and chlorinated surfaces, a metal atom takes 2 NMe₃", "what_changes": "the surface", "here": "δ-ZnCl₂(100)"}, {"series": "On δ-ZnCl₂(100), one Zn atom takes 2 of a neutral base", "what_changes": "the ligand", "here": "NMe₃"}, {"series": "On δ-ZnCl₂(100), one Zn atom takes one NMe₃ after another", "what_changes": "their number", "here": 2}], "method": {"slab": "The slab was cut from the crystal, at r²SCAN+rVV10's lattice, as a stoichiometric and nonpolar one whose ending the learned potential PET-MAD chose. Both its sides were relaxed in r²SCAN+rVV10 before its lowest atoms were held. For this record DFT relaxed all but the 25 held atoms of the slab's 72 (Zn₂₄Cl₄₈), in a periodic cell of 14.26 by 14.26 Å at 64° (1.82 nm²) that is 30 Å high.", "dft": "Plane-wave PAW DFT in our DFT code, with a cutoff of 570 eV (around which the plane waves fade out), the Γ point alone, Gaussian smearing of 0.02 eV and a dipole correction. Each gas is one molecule in a box, at the same cutoff. Structures were converged on r²SCAN+rVV10's own forces, to 0.03 eV/Å unless a doubt says otherwise, by our optimiser, in which a learned potential only chooses the next point. Each energy is then a single point with a search for lower electronic states, magnetic ones included. The values in HSE06-D3(BJ), rev-vdW-DF2, RPBE and ωB97M-V are such single points on r²SCAN+rVV10's structures, and not those methods' own minima or saddles. RPBE has no dispersion term, so can put a state that dispersion binds, as it does a large adsorbed molecule, far too high.", "search": "Each changed surface was searched with the potential PET-MAD-S 1.6, learned from r²SCAN without spin, with D3(BJ) added, in 144 to 960 relaxations from random starts, short hot dynamics, ligands placed anew and hops of anions. Only forms in which every ligand is whole and bonded to the reacting atom, and no other metal atom has moved by over 1.6 Å, were counted. Those counts include a deeper search, from new starts and with more moves of anions, for the surface with 2 NMe₃ on its Zn atom and the surface without its Zn atom and 2 Cl. The vacancy was also searched without the limit on moves. More starts were then made from these states' forms and their relatives' (with other ligands, or more or fewer, on this slab or a like one), and most were first relaxed and ranked with a second learned potential. Such a start led DFT to the given form of [the surface with 2 NMe₃ on its Zn atom]. This record's counts and times leave out that ranking, and the starts that weren't kept. Molecules' shapes and spins were searched with the learned potential OrbMol-v2. DFT relaxed the lowest one or few of each, and its own lowest is given. A lower form may exist.", "crystal": "The bulk crystal is ZnCl₂ in the space group Pna2_1, relaxed in r²SCAN+rVV10, with a 4×3×4 mesh of k-points."}, "known_errors": ["This sort of step hasn't been checked against measurements on surfaces.", "A search with twice the effort and another seed led DFT to a form of one of the changed surfaces over 0.1 eV lower in 11 of 46 repeated cases (by up to 1.33 eV). Those repeats were made without any deeper search. On halides, slabs with 1.5 to 2.1 times the atoms changed 12 cases' energies by 0.076 eV on average (2.1% of their mean size), and by at most 0.22. VASP, on the same structures and where it found the same total moments, changed 26 cases' energies by 0.035 eV on average (1.3% of their mean size), and by at most 0.18. A finer k-mesh changed 24 cases' energies by 0.007 eV on average (0.2% of their mean size), and by at most 0.08.", "With two or more ligands on the atom, one search alone can miss a far lower form. ", "Molecules and crystals passed our check of the changes between like cases, against measured or tabulated enthalpies, which include the vibrations that these energies lack. r²SCAN+rVV10's mean errors, with their shares of the enthalpies' mean size, were 0.17 eV (5%) for 19 sublimations of halides, 0.10 eV (9%) for 13 gaseous dimers and adducts, 0.31 eV (33%) for 9 gas reactions that each exchange two to four F for Cl (half of it from InF₃ alone) and 0.33 eV (35%) for 4 reactions that form gaseous acetylacetonates. In the first two groups its values mostly lie above the enthalpies. On r²SCAN+rVV10's structures the four shares were 4, 8, 50 and 52% in HSE06-D3(BJ); 11, 10, 39 and 46% in rev-vdW-DF2; 43, 42, 41 and 53% in RPBE; 4, 5, 35 and 24% in ωB97M-V.", "Energies are electronic ones, extrapolated to no smearing, with no zero-point, thermal or entropy terms and no spin–orbit coupling. They hold for this slab and coverage, and the slab's size wasn't varied for this case.", "These are differences between minima. No barrier was calculated, nor any decomposition of the ligands, and each gas is the one written molecule, though some would condense or form larger ones."], "values": [{"quantity": "energy to take up the last ligand", "definition": "[the surface with 1 NMe₃ on its Zn atom] + NMe₃ → [the surface with 2 NMe₃ on its Zn atom]", "eV": {"r²SCAN+rVV10": -0.43, "HSE06-D3(BJ)": -0.32, "rev-vdW-DF2": -0.34, "RPBE": 0.69, "ωB97M-V": -0.56}, "agreement": "The 4 methods with dispersion agree on the sign, and span 0.24 eV, or 56% of r²SCAN+rVV10's value. RPBE, without dispersion, has the opposite sign to r²SCAN+rVV10."}, {"quantity": "energy for the atom to leave with its ligands", "definition": "[the surface with 2 NMe₃ on its Zn atom] → [the surface without its Zn atom and 2 Cl] + ZnCl₂(NMe₃)₂", "eV": {"r²SCAN+rVV10": 1.7, "HSE06-D3(BJ)": 1.74, "rev-vdW-DF2": 1.48, "RPBE": -0.45, "ωB97M-V": 1.87}, "agreement": "The 4 methods with dispersion agree on the sign, and span 0.39 eV, or 23% of r²SCAN+rVV10's value. RPBE, without dispersion, has the opposite sign to r²SCAN+rVV10."}, {"quantity": "energy for the atom to leave as its plain halide", "definition": "[the starting surface] → [the surface without its Zn atom and 2 Cl] + ZnCl₂", "eV": {"r²SCAN+rVV10": 2.59, "HSE06-D3(BJ)": 2.62, "rev-vdW-DF2": 2.22, "RPBE": 1.17, "ωB97M-V": 2.52}, "agreement": "The 4 methods with dispersion agree on the sign, and span 0.40 eV, or 15% of r²SCAN+rVV10's value. RPBE, without dispersion, has the same sign as r²SCAN+rVV10."}, {"quantity": "energy of the whole removal from this site", "definition": "[the starting surface] + 2 NMe₃ → [the surface without its Zn atom and 2 Cl] + ZnCl₂(NMe₃)₂", "eV": {"r²SCAN+rVV10": 0.35, "HSE06-D3(BJ)": 0.56, "rev-vdW-DF2": 0.33, "RPBE": 0.24, "ωB97M-V": 0.33}, "agreement": "The 4 methods with dispersion agree on the sign, and span 0.23 eV, or 66% of r²SCAN+rVV10's value. RPBE, without dispersion, has the same sign as r²SCAN+rVV10."}, {"quantity": "energy of the vacancy's healing", "definition": "[the surface without its Zn atom and 2 Cl] → [the surface without its Zn atom and 2 Cl, with its other metal atoms free to change sites]", "eV": {"r²SCAN+rVV10": -0.78, "HSE06-D3(BJ)": -0.8, "rev-vdW-DF2": -0.72, "RPBE": -0.49, "ωB97M-V": -0.75}, "agreement": "The 4 methods with dispersion agree on the sign, and span 0.08 eV, or 10% of r²SCAN+rVV10's value. RPBE, without dispersion, has the same sign as r²SCAN+rVV10."}, {"quantity": "energy of the whole removal from the bulk crystal", "definition": "[one Zn atom's share of the bulk crystal] + 2 NMe₃ → ZnCl₂(NMe₃)₂", "eV": {"r²SCAN+rVV10": -0.62, "HSE06-D3(BJ)": -0.44, "rev-vdW-DF2": -0.59, "RPBE": -0.49, "ωB97M-V": -0.62}, "agreement": "The 4 methods with dispersion agree on the sign, and span 0.18 eV, or 29% of r²SCAN+rVV10's value. RPBE, without dispersion, has the same sign as r²SCAN+rVV10."}], "notes": ["In the search for the surface with 2 NMe₃ on its Zn atom, the learned potential met a form 0.29 eV below the given one, in which a ligand was no longer bonded to the reacting atom, and which DFT didn't calculate. That form was passed over, so the state may be metastable.", "With 2 NMe₃, 1 of the surface's own Cl has gone to a new site, and that state's energy includes this, on which the methods can differ much.", "The energies of leaving and removal are to the vacancy at the atom's own site. Adding the energy of healing gives them once its neighbours have moved."], "states": {"about": "All of these are r²SCAN+rVV10's, unless a key names another method. An atom's number is its place in the cell, and a bonded neighbour is any atom within about 1.3 times the sum of the covalent radii. A slab's gap and edges are those of the whole thin slab at its k-points, surface states and underside included, so they aren't the material's own. Where a molecule has no bound empty level, its LUMO is a state of its box. The dipole is the whole cell's, and is positive where its positive end is on top. Numbers differ from state to state. Positions are those of the reacting atom, its ligands and their bonded neighbours, or of the atoms around a vacancy, with the vacuum along +z.", "each": [{"state": "the starting surface", "formula": "Zn₂₄Cl₄₈", "bonded_neighbours_Å": {"Zn21": "Cl45 2.27, Cl48 2.27, Cl63 2.29, Cl62 2.31"}, "bonds_that_tie_it_to_the_surface_Å": {"Zn21": [2.27, 2.27, 2.29, 2.31]}, "bader_charges_e": {"Zn21": 1.19}, "gap_eV": {"r²SCAN+rVV10": 3.82, "HSE06-D3(BJ)": 4.74}, "band_edges_from_the_vacuum_eV": {"r²SCAN+rVV10": {"highest_filled": -7.2, "lowest_empty": -3.38}, "HSE06-D3(BJ)": {"highest_filled": -7.83, "lowest_empty": -3.09}}, "dipole_e_Å": 0.49, "positions_Å": "Zn21 11.65 11.70 14.50; Cl45 13.78 12.43 14.23; Cl48 10.77 11.55 12.42; Cl62 10.35 13.33 15.52; Cl63 11.75 9.76 15.71"}, {"state": "the surface with 1 NMe₃ on its Zn atom", "formula": "Zn₂₄C₃H₉NCl₄₈", "bonded_neighbours_Å": {"Zn21": "N73 2.17, Cl45 2.33, Cl62 2.39, Cl63 2.39, Cl48 2.53"}, "bonds_that_tie_it_to_the_surface_Å": {"Zn21": [2.33, 2.39, 2.39, 2.53]}, "ligands'_bonds_to_metal_atoms_Å": ["NMe₃: N73–Zn21 2.17"], "rise_from_its_starting_place_Å": 0.69, "bader_charges_e": {"Zn21": 1.22, "N73": -1.06, "sum over the ligands": 0.14}, "gap_eV": {"r²SCAN+rVV10": 3.81, "HSE06-D3(BJ)": 4.74}, "dipole_e_Å": 1.19}, {"state": "the surface with 2 NMe₃ on its Zn atom", "formula": "Zn₂₄C₆H₁₈N₂Cl₄₈", "other_starts_relaxed_by_dft_lie_higher_by_eV": [0.11, 0.12, 0.21, 0.45, 0.45, 0.47, 0.47], "bonded_neighbours_Å": {"Zn21": "N86 2.06, N73 2.07, Cl45 2.27, Cl63 2.28"}, "bonds_that_tie_it_to_the_surface_Å": {"Zn21": [2.27, 2.28]}, "ligands'_bonds_to_metal_atoms_Å": ["NMe₃: N73–Zn21 2.07", "NMe₃: N86–Zn21 2.06"], "rise_from_its_starting_place_Å": 1.67, "bader_charges_e": {"Zn21": 1.19, "N73": -1.08, "N86": -1.08, "sum over the ligands": 0.31}, "gap_eV": {"r²SCAN+rVV10": 3.52, "HSE06-D3(BJ)": 4.43}, "band_edges_from_the_vacuum_eV": {"r²SCAN+rVV10": {"highest_filled": -5.19, "lowest_empty": -1.67}, "HSE06-D3(BJ)": {"highest_filled": -5.8, "lowest_empty": -1.37}}, "dipole_e_Å": 2.45, "positions_Å": "Zn21 12.50 11.14 16.18; Cl45 13.20 12.19 14.29; Cl63 11.62 9.05 15.95; N73 14.29 10.80 17.17; C74 14.17 9.84 18.28; C75 14.83 12.09 17.66; C76 15.22 10.24 16.16; H77 13.52 10.24 19.05; H78 15.16 9.66 18.72; H79 13.77 8.90 17.91; H80 14.87 12.80 16.83; H81 14.20 12.47 18.46; H82 15.85 11.95 18.04; H83 14.82 9.30 15.78; H84 15.34 10.94 15.35; H85 16.19 10.05 16.62; N86 11.04 12.10 17.27; C87 11.16 13.56 17.04; C88 9.69 11.65 16.87; C89 11.20 11.82 18.71; H90 10.98 13.76 15.99; H91 12.16 13.90 17.30; H92 10.41 14.09 17.64; H93 9.55 11.83 15.80; H94 8.94 12.22 17.43; H95 9.58 10.59 17.07; H96 11.14 10.75 18.88; H97 10.41 12.32 19.28; H98 12.16 12.20 19.06"}, {"state": "NMe₃", "formula": "C₃H₉N", "bader_charges_e": {"N1": -1.03}}, {"state": "the surface without its Zn atom and 2 Cl", "formula": "Zn₂₃Cl₄₆", "other_starts_relaxed_by_dft_lie_higher_by_eV": [0.04, 0.05, 0.1, 0.15, 0.31], "bonded_neighbours_Å": {"Cl47": "Zn15 2.44, Zn20 2.44, Zn19 2.46", "Cl44": "Zn15 2.26, Zn16 2.30", "Zn15": "Cl40 2.25, Cl41 2.26, Cl44 2.26, Cl47 2.44", "Zn19": "Cl57 2.24, Cl51 2.25, Cl55 2.25, Cl47 2.46", "Zn16": "Cl39 2.25, Cl60 2.26, Cl44 2.30, Cl59 2.32", "Zn11": "Cl38 2.26, Cl45 2.29, Cl58 2.29, Cl35 2.30", "Cl60": "Zn16 2.26, Zn9 2.28", "Zn9": "Cl33 2.26, Cl60 2.28, Cl42 2.30, Cl56 2.31"}, "gap_eV": {"r²SCAN+rVV10": 3.77, "HSE06-D3(BJ)": 4.7}, "dipole_e_Å": 0.41, "positions_Å": "Zn9 18.07 11.44 13.93; Zn11 4.97 19.63 13.51; Zn15 12.40 14.30 13.36; Zn16 15.79 14.43 14.36; Zn19 8.75 14.84 13.84; Cl44 13.97 13.02 14.37; Cl47 10.38 13.01 13.81; Cl60 17.35 13.09 15.32"}, {"state": "ZnCl₂(NMe₃)₂", "formula": "ZnC₆H₁₈N₂Cl₂", "bonded_neighbours_Å": {"Zn1": "N17 2.12, N4 2.12, Cl3 2.20, Cl2 2.20"}, "bader_charges_e": {"Zn1": 1.16, "Cl2": -0.69, "Cl3": -0.69, "N4": -1.07, "N17": -1.07}, "homo_lumo_gap_eV": {"r²SCAN+rVV10": 5.78, "HSE06-D3(BJ)": 6.23}, "positions_Å": "Zn1 8.74 9.51 7.60; Cl2 10.25 10.61 6.44; Cl3 6.95 8.44 6.92; N4 7.96 10.99 8.90; C5 7.02 10.43 9.88; C6 7.24 11.89 7.98; C7 9.02 11.74 9.59; H8 6.27 9.83 9.35; H9 6.52 11.23 10.43; H10 7.55 9.79 10.58; H11 6.78 12.71 8.54; H12 6.47 11.32 7.46; H13 7.94 12.29 7.25; H14 8.60 12.59 10.14; H15 9.74 12.10 8.85; H16 9.53 11.09 10.30; N17 9.88 7.99 8.55; C18 10.28 7.12 7.42; C19 9.09 7.21 9.50; C20 11.09 8.53 9.20; H21 9.39 6.74 6.93; H22 10.89 6.29 7.79; H23 10.86 7.71 6.71; H24 9.65 6.35 9.87; H25 8.17 6.88 9.01; H26 8.82 7.84 10.36; H27 11.73 7.71 9.55; H28 10.80 9.14 10.05; H29 11.63 9.15 8.49"}, {"state": "ZnCl₂", "formula": "ZnCl₂", "bonded_neighbours_Å": {"Zn1": "Cl3 2.05, Cl2 2.05"}, "bader_charges_e": {"Zn1": 1.09, "Cl3": -0.55}}, {"state": "the surface without its Zn atom and 2 Cl, with its other metal atoms free to change sites", "formula": "Zn₂₃Cl₄₆", "other_starts_relaxed_by_dft_lie_higher_by_eV": [0.44, 0.49], "bonded_neighbours_Å": {"Zn15": "Cl60 2.26, Cl59 2.27, Cl39 2.27, Cl40 2.28", "Cl60": "Zn20 2.25, Zn15 2.26", "Cl59": "Zn15 2.27, Zn19 2.27", "Zn20": "Cl60 2.25, Cl47 2.27, Cl49 2.27, Cl46 2.28", "Zn11": "Cl43 2.25, Cl45 2.27, Cl52 2.28, Cl56 2.31", "Cl45": "Zn10 2.27, Zn11 2.27", "Zn14": "Cl48 2.27, Cl38 2.28, Cl61 2.30, Cl58 2.31", "Zn10": "Cl51 2.25, Cl32 2.26, Cl45 2.27, Cl33 2.27"}, "gap_eV": {"r²SCAN+rVV10": 3.81, "HSE06-D3(BJ)": 4.74}, "dipole_e_Å": 0.57}]}, "run_times": ["r²SCAN+rVV10 relaxation in our DFT code, with the learned potential PET-MAD choosing the steps, 20 runs (69 to 98 atoms): 26 to 226 s each on 16 vCPUs (AMD EPYC, AMD EPYC 9755, Intel Xeon).", "r²SCAN+rVV10 single point in our DFT code, with a search for lower electronic states, 20 runs (69 to 98 atoms): 45 to 215 s each on 16 vCPUs (AMD EPYC, AMD EPYC 9755, Intel Xeon, Intel Xeon 6975P-C).", "search for low forms with the learned potential PET-MAD and D3(BJ), 7 runs (69 to 98 atoms): 758 to 3,080 s each on 16 vCPUs (AMD EPYC, Intel Xeon).", "search for low forms with the learned potential PET-MAD and D3(BJ) (72 atoms): 1,075 s on 32 vCPUs (AMD EPYC).", "rev-vdW-DF2 single point in our DFT code, with a search for lower electronic states, 5 runs (69 to 98 atoms): 39 to 150 s each on 16 vCPUs (AMD EPYC, AMD EPYC 9755, Intel Xeon).", "RPBE single point in our DFT code, with a search for lower electronic states, 5 runs (69 to 98 atoms): 20 to 320 s each on 16 vCPUs (AMD EPYC, AMD EPYC 9755, Intel Xeon).", "HSE06-D3(BJ) single point in our DFT code, with a search for lower electronic states, 3 runs (72 to 98 atoms): 16 to 21 s each on one H100.", "ωB97M-V single point in our DFT code, with a search for lower electronic states, 2 runs (69 to 72 atoms): 34 to 36 s each on one H200.", "ωB97M-V single point in our DFT code, with a search for lower electronic states, 2 runs (85 to 98 atoms): 42 s each on one H100.", "search for a molecule's low forms with the learned potential OrbMol-v2, 3 runs (3 to 29 atoms): 15 to 106 s each on 8 vCPUs (AMD EPYC).", "r²SCAN+rVV10 relaxation of a molecule in our DFT code, with the learned potential OrbMol-v2 choosing the steps, 3 runs (3 to 29 atoms): 16 to 39 s each on 16 vCPUs (AMD EPYC).", "r²SCAN+rVV10 single point of a molecule in our DFT code, with a search for lower electronic states, 2 runs (3 to 13 atoms): 40 to 41 s each on 8 vCPUs (AMD EPYC).", "rev-vdW-DF2 single point of a molecule in our DFT code, with a search for lower electronic states, 2 runs (3 to 13 atoms): 22 to 23 s each on 8 vCPUs (AMD EPYC).", "RPBE single point of a molecule in our DFT code, with a search for lower electronic states, 2 runs (3 to 13 atoms): 10 to 11 s each on 8 vCPUs (AMD EPYC).", "HSE06-D3(BJ) single point of a molecule in our DFT code, with a search for lower electronic states, 2 runs (3 to 13 atoms): 24 to 30 s each on 8 vCPUs (AMD EPYC).", "ωB97M-V single point of a molecule in our DFT code, with a search for lower electronic states, 2 runs (3 to 13 atoms): 72 to 89 s each on 8 vCPUs (AMD EPYC).", "HSE06-D3(BJ) single point in our DFT code, with a search for lower electronic states (69 atoms): 200 s on 16 vCPUs (AMD EPYC).", "ωB97M-V single point in our DFT code, with a search for lower electronic states (69 atoms): 724 s on 16 vCPUs (AMD EPYC).", "r²SCAN+rVV10 single point of a molecule in our DFT code, with a search for lower electronic states (29 atoms): 68 s on 16 vCPUs (Intel Xeon).", "rev-vdW-DF2 single point of a molecule in our DFT code, with a search for lower electronic states (29 atoms): 59 s on 16 vCPUs (Intel Xeon).", "RPBE single point of a molecule in our DFT code, with a search for lower electronic states (29 atoms): 68 s on 16 vCPUs (Intel Xeon).", "HSE06-D3(BJ) single point of a molecule in our DFT code, with a search for lower electronic states (29 atoms): 111 s on 16 vCPUs (Intel Xeon).", "ωB97M-V single point of a molecule in our DFT code, with a search for lower electronic states (29 atoms): 149 s on 16 vCPUs (AMD EPYC).", "HSE06-D3(BJ) single point in our DFT code, with a search for lower electronic states (69 atoms): 14 s on one H200.", "r²SCAN+rVV10 single point of the bulk crystal in our DFT code, with a search for lower electronic states (12 atoms): 8 s on 16 vCPUs (AMD EPYC).", "rev-vdW-DF2 single point of the bulk crystal in our DFT code, with a search for lower electronic states (12 atoms): 7 s on 16 vCPUs (AMD EPYC).", "RPBE single point of the bulk crystal in our DFT code, with a search for lower electronic states (12 atoms): 6 s on 16 vCPUs (AMD EPYC).", "HSE06-D3(BJ) single point of the bulk crystal in our DFT code, with a search for lower electronic states (12 atoms): 15 s on one H200.", "ωB97M-V single point of the bulk crystal in our DFT code, with a search for lower electronic states (12 atoms): 20 s on one H200."]}